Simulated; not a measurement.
{"formula": "Bi3InSn2Se8", "space_group": "C2/m", "property": "lattice thermal conductivity", "of": {"temperature_K": 300}, "method": {"name": "the phonons' Boltzmann equation with three-phonon, four-phonon and isotope scattering, and wave-like tunnelling between branches, on forces from r²SCAN+rVV10", "program": "The DFT code, phono3py 4.13 and FourPhonon 1.3, with our own scripts for the force constants", "known_error": "In our test of r²SCAN near 300 K on 7 crystals with such strongly damped phonons, it was typically a factor of 1.4 from the measured value, and mostly too low."}, "notes": ["The crystal is taken as perfectly ordered, and any mixing of its elements on one kind of site, as in a solid solution, would usually lower the conductivity, and greatly if their masses differ widely.", "The conductivity is a mean over directions, for the perfect lattice as it is at 0 K, whether or not that survives to this temperature.", "The force constants were fitted to the forces in 100 randomly displaced supercells, with Born charges found by perturbation theory with r²SCAN.", "The strongest bonds set the cubic forces' share, which says little of a loosely held atom.", "The carriers' medians are weighted by the heat that each mode carries, and that of the free path needn't be the product of the other two. These medians follow whichever modes still carry the heat, so more scattering can raise them.", "The carriers' speed along a direction is only its part that way, and the figures that name no direction are of the mean.", "Branches are counted from the lowest at each wavevector.", "The phonons' mesh has 450 wavevectors, and a listed mode's share of the heat is that of all its equivalent wavevectors together. The modes nearest Γ also stand for the longer waves that the mesh misses, so their shares, and those of the lowest frequencies, depend on the mesh.", "Tunnelling between branches is in the conductivity, and is left out of the shares of the heat and of the medians.", "An element's sites are numbered in the order in which the structure lists them.", "Wavevectors q are in the reciprocal axes of the conventional cell.", "The vibrations are calculated without spin–orbit coupling, which can shift them with such heavy atoms.", "The remaining notes are on the crystal's structure and ground state.", "Without spin–orbit coupling, the gap in r²SCAN+rVV10 of a compound of Pb, Bi or Po can be far wider than the real one, as it is in PbTe and Bi₂Te₃.", "With spin–orbit coupling a gap in r²SCAN+rVV10 is usually too narrow, so it needn't be nearer the real one than the gap without."], "caution": "Some of these results are doubtful; see the notes after them.", "values": {"conductivity_W_per_m_K": 1.0, "conductivity_by_axis_W_per_m_K": {"a": 0.88, "b": 1.6, "c": 0.65}, "principal_conductivities_W_per_m_K": [0.55, 0.89, 1.6], "isotopically_pure_conductivity_W_per_m_K": 1.0, "conductivity_in_100_nm_grains_W_per_m_K": 0.82, "conductivity_by_axis_within_one_100_nm_grain_W_per_m_K": {"a": 0.69, "b": 1.3, "c": 0.53}, "frequency_below_which_heat_is_carried_in_100_nm_grains_cm-1": {"50%": 31, "90%": 112}, "percent_of_heat_by_the_lowest_three_branches_in_100_nm_grains": 49, "lattice_thermal_diffusivity_mm2_per_s": 0.7, "isochoric_heat_capacity_MJ_per_m3_K": 1.43, "heat_carriers": {"median_free_path_nm": 18, "median_speed_km_per_s": 1.4, "median_lifetime_ps": 11, "percent_of_heat_capacity_that_carries_half_the_heat": 0.88}, "heat_carriers_along_the_best_direction": {"median_speed_km_per_s": 1.2, "median_lifetime_ps": 8.7, "percent_of_heat_capacity_that_carries_half_the_heat": 0.91}, "heat_carriers_along_the_worst_direction": {"median_speed_km_per_s": 0.84, "median_lifetime_ps": 18, "percent_of_heat_capacity_that_carries_half_the_heat": 0.23}, "frequency_below_which_heat_is_carried_cm-1": {"50%": 26, "90%": 96}, "percent_of_heat_by_frequency_cm-1": {"0 to 20": 34, "20 to 40": 38, "40 to 60": 11, "60 to 80": 6, "80 to 100": 3, "100 to 120": 3, "120 to 140": 3, "over 140": 3}, "percent_of_heat_by_branch": {"1": 23, "2": 19, "3": 15, "4": 9, "5": 7, "6": 3, "7 to 42": 25}, "modes_that_carry_the_most_heat": [{"branch": 3, "at": "q = (0, 1/15, 0)", "equivalent_wavevectors": 2, "frequency_cm-1": 19, "speed_km_per_s": 3.4, "lifetime_ps": 31, "percent_of_heat": 3.3}, {"branch": 3, "at": "q = (1/5, 0, 0)", "equivalent_wavevectors": 2, "frequency_cm-1": 15, "speed_km_per_s": 2.6, "lifetime_ps": 48, "percent_of_heat": 3.1}, {"branch": 1, "at": "q = (1/5, 1/15, 0)", "equivalent_wavevectors": 4, "frequency_cm-1": 11, "speed_km_per_s": 1.4, "lifetime_ps": 62, "percent_of_heat": 2.1}, {"branch": 1, "at": "q = (0, 1/15, 0)", "equivalent_wavevectors": 2, "frequency_cm-1": 8, "speed_km_per_s": 1.5, "lifetime_ps": 87, "percent_of_heat": 1.9}, {"branch": 1, "at": "q = (1/5, 0, −1/3)", "equivalent_wavevectors": 2, "frequency_cm-1": 10, "speed_km_per_s": 1.4, "lifetime_ps": 70, "percent_of_heat": 1.9}, {"branch": 1, "at": "q = (1/5, 0, 0)", "equivalent_wavevectors": 2, "frequency_cm-1": 8, "speed_km_per_s": 1.5, "lifetime_ps": 95, "percent_of_heat": 1.9}, {"branch": 3, "at": "q = (1/5, 1/15, 0)", "equivalent_wavevectors": 4, "frequency_cm-1": 26, "speed_km_per_s": 3.1, "lifetime_ps": 12, "percent_of_heat": 1.9}, {"branch": 4, "at": "q = (0, 0, 1/3)", "equivalent_wavevectors": 2, "frequency_cm-1": 20, "speed_km_per_s": 2.5, "lifetime_ps": 22, "percent_of_heat": 1.8}], "heat_capacity_weighted_anharmonic_linewidth_percent_of_frequency": 4.3, "cubic_forces_at_classical_thermal_displacements_percent_of_harmonic": 21, "four_phonon_percent_of_heat_carrying_phonons_scattering": 11, "tunnelling_percent_of_conductivity": 21}, "structure": {"cell": {"a": 13.636, "b": 4.123, "c": 15.429, "beta": 114.09}, "sites": [["Bi", "2a", 0, 0, 0], ["Bi", "4i", 0.3495, 0, 0.1396], ["In", "2d", 0, 0.5, 0.5], ["Sn", "4i", 0.2819, 0, 0.6428], ["Se", "4i", 0.0028, 0, 0.1918], ["Se", "4i", 0.1184, 0, 0.4648], ["Se", "4i", 0.3354, 0, 0.9365], ["Se", "4i", 0.3397, 0, 0.3209]], "relaxed_in": "r²SCAN+rVV10", "starting_structure": "a calculated one from the Open Quantum Materials Database"}, "ground_state": {"method": "r²SCAN+rVV10", "program": "dft", "energy_above_hull_meV_per_atom": 8, "magnetic_order": "none"}, "notes_on_the_results": {"notes": ["The direction of the lowest principal value lies 9° from the normal to a and b.", "The conductivity would be 10% higher without four-phonon scattering, and 1% lower in the relaxation-time approximation.", "Our own correction for the longest sound waves, which phono3py's mesh samples poorly, gives 11% of the conductivity.", "The grains' walls are taken to scatter every phonon. The conductivity in grains includes 0.21 W/(m K) of tunnelling, which was calculated again with the walls' scattering added to the modes' widths. The values by axis within one grain include tunnelling.", "Tunnelling isn't calculated again for the mean values without four-phonon scattering and with one isotope of each element, but is held at 0.21 W/(m K).", "By the fitted force constants, the lowest optical mode at Γ is 23 cm⁻¹, moving the atoms mostly along b, with 35% of its kinetic energy on Se (12% on Se2 and 11% on Se4), 30% on Bi (17% on Bi2 and 13% on Bi1), 25% on Sn and 10% on In; and the lowest mode of the waves that double the cell, at q = (0, 0, 1/2), is 15 cm⁻¹, moving the atoms mostly along b, with 68% of its kinetic energy on Bi (43% on Bi2 and 25% on Bi1) and 32% on Se (16% on Se3 and 15% on Se1). Under 40 cm⁻¹ the fit can be off by tens of cm⁻¹, and can hide a weak instability. A mode can be low because its atoms are heavy, so these shares needn't show which atom is held most loosely.", "At 300 K its phonons are strongly damped. Heat then also shifts their frequencies, which is left out, and can change the value by a third or more.", "A separate calculation of its harmonic spectrum, by frozen waves, found no imaginary mode at its own wavevectors.", "The remaining notes are on the crystal's structure and ground state.", "Spin–orbit coupling takes the ground state's density of states at the Fermi level from 0.00 to 0.03 per eV per atom."]}, "run_times": {"this_property": ["Drawing of randomly displaced supercells: 1 s on 4 vCPUs (AMD EPYC).", "r²SCAN+rVV10 single point, 104 runs: from 10 s (42 atoms, 4 k-points) to 79 s (70 atoms, 16 k-points) on 16 vCPUs (AMD EPYC), summing to 49 min.", "r²SCAN DFPT permittivity and Born charges with their ground state (14 atoms, 135 k-points, 270-point k-mesh for the density and further k-points of its own for the field's response): 10 s on one H100 GPU.", "phono3py and FourPhonon, phonon Boltzmann transport with three-phonon scattering and randomly sampled four-phonon processes, after a fit of force constants to given forces (14 atoms, 450 three-phonon q-points): 6.1 min on 16 vCPUs (AMD EPYC).", "Together these used 15 vCPU-hours and 10 s of an H100."]}}